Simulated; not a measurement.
{"property": "binding of a point defect to a dislocation", "host": "ZnS", "host_structure": "zinc-blende", "dislocation": "perfect screw dislocation", "burgers_vector": "1/2⟨110⟩, 3.81 Å long", "line": "⟨110⟩", "form": "shuffle set, in the middle of a six-membered ring (rings as seen along the line)", "defect": "Hg in place of Zn", "series": ["Substitutes for Zn, and its vacancy, at the perfect screw dislocation (shuffle set) in ZnS, by defect", "Hg in place of Zn at the dislocations of ZnS, by dislocation"], "definition": "The defect's energy in the perfect crystal less that at its best place found at the core, each over the same cell without it, so that a positive value means attraction. The defect is defined by the atoms added and removed, and may take any shape. The main value has the Fermi level at the middle of each method's own gap, and on each side the charge that HSE06 makes stable there, among those found. The cores' own bands keep their filling.", "cell": "A periodic cell of 576 atoms, 15.2 Å long along the line, has two straight dislocations of opposite sign. Each lies 19 Å from the nearest other, and the cell was strained to cancel its mean stress, except along the line. They were begun undissociated, and the cell is too small for widely split partials. One dislocation takes the defect.", "method": "Plane-wave PAW DFT in our DFT code, at 0 K, with no vibrations or spin–orbit coupling. Every run has a cutoff of 330 eV (the middle of its fade, and below the program's default for many elements) and Gaussian smearing of 0.01 eV. r²SCAN relaxed the structures, at its own lattice. The values in HSE06 and a dielectric-dependent r²SCAN hybrid (18.4% exact exchange, which is 1/ε∞ in r²SCAN) are single points on those. Each supercell's energy follows our DFT code's search for lower electronic states, magnetic ones included. The reference is a perfect supercell of 576 atoms with the same length along the line. Forces are under 0.02 eV/Å, at the k-point (¼, ¼, ¼). Charged cells have Kumagai and Oba's correction, with r²SCAN's static permittivity (a mean of 8.5), and the two cells are aligned by the potential at the atoms farthest from the cores. A charge counts only where our own test finds its carriers bound to the defect, and not spread through the cell or along a core. A carrier that only a hybrid's own relaxation would trap is missed.", "search": "At the core the learned potential PET-MAD made 58 relaxations, from unlike sites and from random leaps. At each charge of the main search another learned potential relaxed 38 starts. DFT relaxed 23 structures: the lowest of those and some sites picked for their strain or bonding, and at other charges its own lowest and some with a bond opened. The perfect crystal was searched likewise, with 7 in DFT.", "known_errors": "This kind of calculation missed its small check against measurements. In Si, r²SCAN binds neutral O 44% and neutral B 90% more strongly than measured, and neutral Au 53% more weakly, though measurements average over sites. A weaker check of sites, mostly against images of nitride alloys, passed with 9 of 10: in eight cases in GaN, AlN and diamond (four from one experiment) r²SCAN puts the solute on the observed side of the core, as its size alone would, and in GaN it picks the dislocation that gathers more Al, but not the one that gathers more Mg. Binding energies in other hosts, and the charge levels, are unchecked. In 15 repeats, a cell with 1.8 times the atoms changed r²SCAN's binding by 0.025 eV (3%) on average, and by up to 0.08 eV (20%) for a charged dopant in GaAs. In 5, a longer line changed it by 0.016 eV (1%) on average. In 29 random cases, two searches from different seeds, one twice as wide and neither with exchanges of atoms, gave main values within 0.05 eV in 25. For a vacancy and an interstitial in SiC they differed by 0.6 and 0.7 eV (19 and 66%). In 6 cases the energy at some charge differed by over 0.1 eV, so the other charges and the levels are less sure. On 67 bindings in 14 semiconductors, r²SCAN in VASP differed by 0.024 eV (2%) on average, and at most by 0.18 eV (43%), for Cu in InP. That leaves out five in which VASP ended in another spin state, and those in which it gave no value. In 58 tests of r²SCAN, PBEsol and RPBE on small cells, these settings gave forces within 0.5% of those at 600 eV with the default cores.", "charge": {"at_the_core": 0, "in_the_perfect_crystal": 0}, "binding_energy_eV": {"r²SCAN": 0.43, "HSE06": 0.36, "dielectric-dependent r²SCAN hybrid": 0.4}, "agreement": "All find attraction. They span 0.07 eV, or 18% of their mean size.", "by_charge": {"+2": {"r²SCAN at the core": "leaves holes in a band", "r²SCAN in the perfect crystal": "leaves holes in a band"}, "+1": {"r²SCAN at the core": "leaves holes in a band", "r²SCAN in the perfect crystal": "not calculated"}, "0": {"r²SCAN at the core": "4 S at 2.54–2.64 Å, 0.0 μB", "r²SCAN in the perfect crystal": "4 S at 2.52 Å, 0.0 μB", "binding_eV": {"r²SCAN": 0.43, "HSE06": 0.36}}, "−1": {"r²SCAN at the core": "4 S + 1 Zn at 2.56–2.99 Å, 1.0 μB", "r²SCAN in the perfect crystal": "leaves electrons in a band"}, "−2": {"r²SCAN at the core": "2 Zn + 4 S at 2.70–3.07 Å, 0.0 μB", "r²SCAN in the perfect crystal": "3 S + 3 Zn at 2.75–2.78 Å, 0.0 μB, and metastable, as freeing carriers to a band gains 1.03 eV"}}, "charge_levels": {"about": "Transitions between the charges that count, in eV above the perfect crystal's valence edge, so with no shallow, hydrogen-like ones. HSE06 has only the charges that r²SCAN makes stable, or nearly so, in or near its gap, at the core or in the crystal. The core's are given only within the window in which the clean core stays neutral, as judged by the clean array's bands and by opening a bond to trap two carriers. Here it's narrowed by a deeper trap, which separate runs found by relaxing a guest's charged form without the guest.", "r²SCAN": {"crystal's_gap": 2.71, "in_the_perfect_crystal": "none found", "window": [0.12, 2.52], "at_the_core": {"0/−2": 2.18}, "binding_eV_with_the_Fermi_level_at_the_window's_ends": [0.43, 1.1]}, "HSE06": {"crystal's_gap": 3.38, "in_the_perfect_crystal": "none found", "window": [0.43, 3.19], "at_the_core": {"0/−2": 2.79}, "binding_eV_with_the_Fermi_level_at_the_window's_ends": [0.36, 1.15]}}, "by_place": {"about": "r²SCAN's binding at each unlike place that it relaxed, with the charge 0 there and in the perfect crystal.", "columns": ["x from the core's middle (Å)", "y", "the clean site's volume (% over the crystal's)", "nearest atoms", "binding (eV)"], "rows": [[1.4, -0.9, 0.8, "4 S at 2.54–2.64 Å", 0.43], [-1.9, -0.9, 0.5, "4 S at 2.53–2.69 Å", 0.25], [-4.0, -4.0, 0.9, "4 S at 2.50–2.55 Å", 0.07], [-3.2, 2.3, -2.5, "4 S at 2.52–2.56 Å", 0.07], [10.3, -7.1, 0.0, "4 S at 2.51–2.53 Å", 0.0, "between the dislocations"]]}, "structures_in_r²SCAN": {"about": "Of the main states. Atoms are given in Å from the guest, with z along the line, and at the core y normal to {111}. The crystal's nearest neighbours are 2.33 Å apart. A Löwdin charge depends on its basis, and suits only a comparison of the two places.", "clean_core": {"period_ang": 3.81, "in_7.62_ang_of_line": {"rings_of_3_4_5_or_7_atoms": {}, "atoms_without_their_four_usual_neighbours": {}}, "shortest_and_longest_bonds_ang": {"Zn–S": [2.28, 2.53]}, "least_and_greatest_bond_angle_deg": [91, 132]}, "at_the_core": {"ang_from_the_core's_middle": 1.7, "clean_site's_Voronoi_volume_percent_over_the_crystal's": 0.8, "clean_site's_neighbours": {"S": 4}, "electron's_potential_energy_at_the_clean_site_over_the_far_atoms'_eV": -0.13, "nearest_atoms": "4 S at 2.54–2.64 Å", "ang_off_its_site": 0.02, "host_atoms_that_moved_over_0.3_bonds": 0, "Lowdin_charge_e": 1.12, "moment_added_to_the_cell_muB": 0.0, "atoms": ["Hg 0.00 0.00 0.00", "S 1.23 -0.83 2.06", "S 1.20 -0.86 -2.08", "S -2.27 -0.73 -1.08", "S -0.13 2.39 1.11", "Zn -3.36 0.13 0.74", "Zn -1.30 3.13 -0.72", "S -0.14 2.22 -2.79", "S -2.12 -0.66 2.81", "Zn 1.17 -3.13 1.67", "Zn 3.34 -0.01 -1.69", "Zn -2.17 -3.04 -0.77", "Zn 2.07 3.11 0.83", "Zn -0.03 0.04 3.87", "Zn -0.04 0.02 -3.87", "Zn 3.37 0.00 2.18", "Zn 1.18 -3.17 -2.20", "S 3.18 2.29 -1.15", "S -1.04 -3.81 1.20"]}, "in_the_perfect_crystal": {"nearest_atoms": "4 S at 2.52 Å", "ang_off_its_site": 0.0, "host_atoms_that_moved_over_0.3_bonds": 0, "Lowdin_charge_e": 1.16, "moment_added_to_the_cell_muB": 0.0, "relaxation_volume_from_the_cell's_pressure_ang3": 11.1, "atoms": ["Hg 0.00 0.00 0.00", "S 1.19 -0.84 -2.05", "S 1.19 -0.84 2.05", "S -2.38 -0.84 0.00", "S 0.00 2.52 0.00", "Zn 0.00 0.00 -3.85", "Zn 0.00 0.00 3.86", "Zn -3.35 0.00 -1.93", "Zn -2.23 -3.16 0.00", "Zn -1.11 3.16 -1.93", "Zn -3.35 0.00 1.93", "Zn -1.11 3.16 1.93", "Zn 2.24 3.15 0.00", "Zn 1.12 -3.16 -1.93", "Zn 3.35 0.00 -1.93", "Zn 1.12 -3.16 1.93", "Zn 3.35 0.00 1.93"]}}, "run_times": ["r²SCAN relaxation of the host alone in the dipole's cell, with a search for lower electronic states, in our DFT code (576 atoms): 40 s on one H100.", "a search of a defect's sites and shapes, with the learned potential PET-MAD, 2 runs (576 atoms): 208 to 266 s each on 16 vCPUs (AMD EPYC 9755).", "r²SCAN relaxation of the defect in the dipole's cell, with a search for lower electronic states, in our DFT code, 23 runs (576 atoms): 38 to 114 s each on one H100.", "relaxations with a learned potential, and not DFT, 9 runs (576 atoms): 2 to 9 s each on one shared H100.", "r²SCAN relaxation of the host after the guest has left, in the dipole's cell, with a search for lower electronic states, in our DFT code, 3 runs (576 atoms): 45 to 48 s each on one H100.", "HSE06 single point of the defect in the dipole's cell, with a search for lower electronic states, in our DFT code, 2 runs (576 atoms): 89 to 93 s each on one H100.", "HSE06 single point of the host alone in the dipole's cell, with a search for lower electronic states, in our DFT code (576 atoms): 89 s on one H100.", "r²SCAN relaxation of carriers that the clean core traps, in the dipole's cell, with a search for lower electronic states, in our DFT code, 2 runs (576 atoms): 45 to 57 s each on one H100.", "dielectric-dependent r²SCAN hybrid single point of the defect in the dipole's cell, with a search for lower electronic states, in our DFT code (576 atoms): 126 s on one H100.", "dielectric-dependent r²SCAN hybrid single point of the host alone in the dipole's cell, with a search for lower electronic states, in our DFT code (576 atoms): 123 s on one H100.", "r²SCAN relaxation of the host alone in the perfect supercell, with a search for lower electronic states, in our DFT code (576 atoms): 36 s on one H100.", "r²SCAN relaxation of the defect in the perfect supercell, with a search for lower electronic states, in our DFT code, 7 runs (576 atoms): 40 to 79 s each on one H100.", "HSE06 single point of the defect in the perfect supercell, with a search for lower electronic states, in our DFT code, 2 runs (576 atoms): 88 to 94 s each on one H100.", "HSE06 single point of the host alone in the perfect supercell, with a search for lower electronic states, in our DFT code (576 atoms): 92 s on one H100.", "dielectric-dependent r²SCAN hybrid single point of the defect in the perfect supercell, with a search for lower electronic states, in our DFT code (576 atoms): 127 s on one H100.", "dielectric-dependent r²SCAN hybrid single point of the host alone in the perfect supercell, with a search for lower electronic states, in our DFT code (576 atoms): 130 s on one H100."]}